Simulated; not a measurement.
{"step": "AlH3I* → AlH3* + I*", "face": "θ-CuAl₂(101)", "about": "Part of a network of reactions for the thermal atomic layer deposition of CuAl2 on itself. The slab was cut from the crystal at rev-vdW-DF2's lattice (a = 6.044, c = 4.870 Å), and is 6.3 Å thick, with its lowest 42% of atoms held and Al and Cu outermost. In rev-vdW-DF2 its surface energy is 20% above that of the lowest face that was tried, (001), at chemical potentials midway between those of the film's equilibria with its two neighbouring solids. In rev-vdW-DF2's tests of this slab with Cl, CO and an adatom, a finer k-mesh than the energies' moved an energy of adsorption by up to 0.03 eV (2.5%), a wider cell (where the site was the same) by 0.01 eV (1.1%), and more held layers by 0.11 eV (10.4%), where the percentages are of those energies' mean size. By rev-vdW-DF2's static energies this ending would take up more Al even at the film's Al-poor limit, so a lone fragment here binds to a face that would probably be partly covered. The film is taken to be this form of the crystal, though it may grow in another, or be amorphous.", "method": "Plane-wave PAW DFT in our DFT code. rev-vdW-DF2 made the structures and vibrations, from starts that learned potentials proposed, and r²SCAN+rVV10, optB88-vdW and RPBE are single points on those structures. optB88-vdW is close kin to rev-vdW-DF2, so their agreement shows little, and RPBE has no dispersion, so it binds large fragments too weakly. A star marks what is adsorbed. Each fragment is alone in its cell on a clean face, where a film that grows is crowded and rough. Energies are electronic, with no zero-point energy unless they say so. The slab is Al48Cu24, with its lowest 30 atoms held, in a cell of 1.41 nm² by 22.5 Å, with a dipole correction. Its k-mesh is 2×2 shifted for structures and 3×3 shifted for energies, which are extrapolated from a Gaussian smearing of 0.2 eV. Each energy had a search for lower electronic states. rev-vdW-DF2's also tested for a magnet, and the other methods have spin only where it found one. Wavenumbers are with the slab held still, so by the reduced mass the stretch of a bond to one of its atoms is too low, by up to about half where that atom is much the lighter. Reactants and products are each at their lowest found, and apart, from runs that aren't among those timed here. Atoms count as bonded within 1.22 times the sum of their covalent radii plus 0.1 Å, and hollows of different stacking aren't told apart.", "search": "The learned potential PET-MAD began 18 scans and 40 guesses with the bonds half made, and refined the lowest, which it also tried at 24 other places. Another learned potential climbed from 32 copies of the lowest tops. DFT tried 2 of the lowest paths, and a lower one may exist. Moves between sites and conformers are taken to be faster than the step. One calculator jumped between all these structures, which is the likely cause of any warning on its trajectory's energy.", "known_errors": ["Against 15 barriers of small molecules on Ru, Rh, Ir and NiAl, derived from measurements (three are those of functionals that match molecular beams, one of them RPBE), the mean absolute error was 0.41 eV (46% of the mean size) in rev-vdW-DF2, 0.50 (55%) in r²SCAN+rVV10, 0.35 (39%) in optB88-vdW and 0.16 (18%) in RPBE. On average rev-vdW-DF2 put the 7 from the gas 0.56 eV (77%) too low, the 5 splittings on the surface 0.29 eV (31%) too low and the 3 recombinations 0.28 eV (22%) too high. In rev-vdW-DF2, 29 differences between them of over 0.2 eV (0.87 on average) were 58% off, and 86% had the right sign. So rev-vdW-DF2 missed our pass mark (0.2 eV and 25%, with differences under 50% off and 85% right in sign). RPBE met it. Trends between faces are barely tested. No measured case had a halogen, a precursor or a large ligand, or was on Mo or a silicide.", "In all 26 whole reactions that were checked against tabulated enthalpies (of metal halides, carbonyls and RuO₄), all four methods put the way from the gaseous precursor to the film too far uphill, by a mean 1.6 to 1.9 eV a molecule (47% to 57% of the mean size). Their spread doesn't show this error, and how it's shared among the steps is unknown.", "A random 162 steps were searched again on PET-MAD alone, about three times as hard and from another seed. In rev-vdW-DF2 its top was over 0.1 eV lower (about 14% of a typical barrier) in 24, and that much higher in 11. Only 10 of the lower ones were converged saddles that lead to the products, and those were at most 0.5 eV lower.", "As a test of the program alone, VASP made r²SCAN+rVV10 single points on the same structures for 1099 steps of smaller fragments without spin. Its barriers differed from our DFT code's by a mean 0.004 eV (0.6% of their mean size), and by at most 0.03."], "outcome": "The top is a saddle that was converged on DFT's forces, with a negative curvature along its mode. DFT relaxations from its two sides gave the structures before and after it. Those could stop at 0.05 eV/Å, so either may be a shelf and no true minimum.", "top_above_the_reactants_eV": {"rev-vdW-DF2": 0.16, "r²SCAN+rVV10": 0.2, "optB88-vdW": 0.14, "RPBE": 0.19, "range": "0.06 eV, 35% of their mean size (0.06 eV without RPBE)"}, "reaction_energy_eV": {"rev-vdW-DF2": -0.32, "r²SCAN+rVV10": -0.31, "optB88-vdW": -0.34, "RPBE": -0.32, "range": "0.03 eV, 9% of their mean size (0.03 eV without RPBE)", "signs": "agree"}, "rates": {"about": "By transition-state theory, at kT/h over the highest in free energy of the top and the two sides, with no tunnelling, diffusion or count of equivalent paths. Where two fragments meet, a constant is per site, and is to be multiplied by both coverages. The adsorbate's atoms vibrate harmonically on a rigid slab, with imaginary modes and those under 50 cm⁻¹ raised to that, which understates the entropy of what is loosely bound.", "°C": [200, 300, 400], "forward": {"rev-vdW-DF2_zero_point_change_to_the_top_eV": 0.02, "rev-vdW-DF2_prefactor_over_the_top_at_300_°C_per_s": "2.3e+12", "log10_rate_constant_per_s": {"rev-vdW-DF2": [10.4, 10.7, 11.0], "r²SCAN+rVV10": [9.9, 10.4, 10.7], "optB88-vdW": [10.6, 10.9, 11.1], "RPBE": [10.1, 10.5, 10.7], "range": [0.7, 0.5, 0.4], "range_without_RPBE": [0.7, 0.5, 0.4]}}, "backward": {"rev-vdW-DF2_zero_point_change_to_the_top_eV": 0.0, "rev-vdW-DF2_prefactor_over_the_top_at_300_°C_per_s": "4.1e+12", "log10_rate_constant_per_s": {"rev-vdW-DF2": [7.5, 8.4, 9.0], "r²SCAN+rVV10": [7.1, 8.1, 8.8], "optB88-vdW": [7.5, 8.4, 9.0], "RPBE": [7.1, 8.1, 8.8], "range": [0.4, 0.3, 0.2], "range_without_RPBE": [0.4, 0.3, 0.2]}}}, "in_rev-vdW-DF2": {"apart": {"AlH3I*": "Al to 1 Al and 1 Cu; H to 1 Al and 1 Cu; H to 1 Al; I to 1 Al", "AlH3*": "Al to 2 Al and 1 Cu; H to 1 Al (×2)", "I*": "I to 1 Al and 1 Cu"}, "along_the_path": {"before": {"eV_against_the_top_on_the_structures_mesh": -0.05, "parting_Al1–I5_Å": 2.73, "bonded": "Al to 1 Al and 1 Cu; H to 1 Al; H to 1 Cu; I to 1 Al"}, "top": {"eV_against_the_top_on_the_structures_mesh": 0.0, "parting_Al1–I5_Å": 3.23, "bonded": "Al to 2 Al and 1 Cu; H to 1 Al; H to 1 Cu; I to 1 Al"}, "after": {"eV_against_the_top_on_the_structures_mesh": -0.08, "parting_Al1–I5_Å": 4.35, "bonded": "Al to 2 Al and 1 Cu; H to 1 Al; H to 1 Cu; I to 1 Al and 1 Cu"}}, "at_the_top": {"bonds_to_the_slab_Å": {"Al1–Cu(s)": [2.43], "Al1–Al(s)": [2.84, 2.94], "H3–Al(s)": [1.81], "H4–Cu(s)": [1.63], "I5–Al(s)": [2.65]}, "own_bonds_Å": {"Al1–H2": 1.58, "Al1–H3": 1.68, "Al1–H4": 1.77, "Al1–I5": 3.23}, "bader_charge_e": -0.76, "bader_charges_e": {"Al1": 1.99, "H2": -0.67, "H3": -0.84, "H4": -0.57, "I5": -0.68}, "work_function_eV": {"clean": 4.6, "with_it": 4.77}, "d_band_centre_of_the_bonded_atoms_when_clean_eV": -3.3, "largest_move_of_a_slab_atom_Å": 0.39, "wavenumbers_cm-1": "59i 29 59 111 149 228 377 416 509 551 1014 1107 1378 1491 1906", "structure_Å": "Al1 0.00 0.00 1.81; H2 0.14 -0.50 3.30; H3 1.09 1.15 1.27; H4 -1.65 0.08 1.18; I5 -1.25 2.92 2.40; Al(s) 1.08 1.41 -0.53; Cu(s) -1.13 -0.28 -0.33; Al(s) 0.68 -2.05 -0.04; Al(s) -2.15 2.25 0.00"}}, "run_times": ["a search for a fragment's poses with the learned potential PET-MAD (77 atoms): 180 s on 16 vCPUs (AMD EPYC).", "a search for a step's saddles with the learned potential PET-MAD (77 atoms): 671 s on 16 vCPUs (AMD EPYC).", "rev-vdW-DF2 search for a saddle and its ends in our DFT code, with the learned potential PET-MAD choosing the steps (77 atoms): 453 s on 16 vCPUs (Intel Xeon).", "rev-vdW-DF2 relaxation of a slab in our DFT code (72 atoms): 53 s on 16 vCPUs (Intel Xeon).", "rev-vdW-DF2 single point on a slab in our DFT code, with a search for lower electronic states, 3 runs (72 to 77 atoms): 18 to 276 s each on 16 vCPUs (AMD EPYC, Intel Xeon).", "r²SCAN+rVV10 single point on a slab in our DFT code, with a search for lower electronic states, 2 runs (72 to 77 atoms): 152 to 224 s each on 16 vCPUs (Intel Xeon).", "optB88-vdW single point on a slab in our DFT code, with a search for lower electronic states, 2 runs (72 to 77 atoms): 28 to 79 s each on 16 vCPUs (AMD EPYC, Intel Xeon).", "RPBE single point on a slab in our DFT code, with a search for lower electronic states, 2 runs (72 to 77 atoms): 21 to 33 s each on 16 vCPUs (AMD EPYC).", "searches for saddles and their ends with a learned potential, and not DFT (77 atoms): 18 s on one shared H100.", "rev-vdW-DF2 force constants of an adsorbate by finite differences in our DFT code (77 atoms): 1,073 s on 16 vCPUs (Intel Xeon)."]}